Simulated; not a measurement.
{"formula": "Li4TeO5", "space_group": "P-1", "property": "effective masses", "method": {"name": "r²SCAN without spin–orbit coupling or phonons, as the bare bands' conductivity masses, averaged over each edge's carriers at 300 K", "program": "The DFT code and BoltzTraP2 26.3.1", "known_error": "We have no test on bands as narrow as its holes', whose masses depend strongly on the functional, and whose real carriers often hop as small polarons, while in our tests the electrons' masses of 12 semiconductors were 8% off HSE06's."}, "notes": ["A carrier's mass is the harmonic mean over directions.", "The distance to the next band is the least at one k-point, among the states within 0.1 eV of the edge.", "Coordinates of k are in the reciprocal axes of the conventional cell.", "The remaining notes are on the crystal's structure and ground state.", "The gap in r²SCAN is typically 20 to 30% too narrow, by our tests."], "structure": {"cell": {"a": 5.1, "b": 5.162, "c": 7.749, "alpha": 107.7, "beta": 101.99, "gamma": 101.72}, "sites": [["Li", "1a", 0, 0, 0], ["Li", "1f", 0.5, 0, 0.5], ["Li", "2i", 0.0739, 0.196, 0.6813], ["Li", "2i", 0.2043, 0.3861, 0.3961], ["Li", "2i", 0.271, 0.6058, 0.1127], ["Te", "2i", 0.3911, 0.7893, 0.788], ["O", "2i", 0.0755, 0.6101, 0.847], ["O", "2i", 0.1636, 0.817, 0.5725], ["O", "2i", 0.2812, 0.0097, 0.2494], ["O", "2i", 0.3677, 0.1688, 0.9561], ["O", "2i", 0.449, 0.4384, 0.6694]], "relaxed_in": "r²SCAN", "starting_structure": "a measured one from the Crystallography Open Database"}, "values": {"electron_mass_mₑ": 0.72, "electron_masses_by_direction_mₑ": {"at 24° from [11−1]": 0.61, "at 5° from [111]": 0.73, "at 16° from [1−10]": 0.86}, "electron_density_of_states_mass_mₑ": 0.71, "effective_density_of_conduction_states_at_300_K_per_cm3": 1.5e+19, "conduction_bottom_at": "Γ", "distance_to_the_next_conduction_band_eV": 1.45, "hole_mass_mₑ": 3.8, "hole_masses_by_direction_mₑ": {"at 13° from [110]": 2.2, "at 5° from [101]": 4.2, "at 29° from [011]": 10}, "hole_density_of_states_mass_mₑ": 6.9, "effective_density_of_valence_states_at_300_K_per_cm3": 4.5e+20, "valence_top_at": "near k = (0.3, 0.21, −0.08)", "distance_to_the_next_valence_band_eV": 0.01}, "ground_state": {"method": "r²SCAN", "program": "dft", "energy_above_hull_meV_per_atom": 0, "magnetic_order": "none"}, "run_times": {"this_property": ["r²SCAN single point with band energies, 5 runs (20 atoms, 60 k-points): from 10 s (bands at 320 k-points) to 15 s (bands at 299 k-points) on 16 vCPUs (AMD EPYC), summing to 60 s.", "r²SCAN single point with band energies (20 atoms, 60 k-points, bands at 1 k-point): 11 s on 4 vCPUs (AMD EPYC).", "BoltzTraP2, band interpolation and Boltzmann transport (20 atoms, 6 bands, 683 irreducible k-points): 15 s on 4 vCPUs (AMD EPYC).", "Together these used 18 vCPU-minutes."]}}